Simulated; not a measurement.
{"formula": "Ag6SiO4(SeO4)", "space_group": "I4_1/amd", "property": "point defect", "of": {"defect": "As on Si's site"}, "method": {"name": "r²SCAN supercell at one k-point, searched from several starting structures in PBEsol, corrected for its size, and set against HSE06's band edges", "program": "VASP 6.6.1, with our DFT code for the band edges and the permittivity, and pydefect 0.10.1 for the correction", "known_error": "Twenty donors' levels were 0.15 eV from measured ones on average, but the seven deeper than 0.1 eV were 0.4 off and the worst 1.4; formation energies were 0.5 eV off for Schottky and Frenkel pairs, nearly all in halides, and a like calculation of neutral oxygen vacancies was 0.8 eV off; those tests had no host whose gap r²SCAN closes."}, "notes": ["The remaining notes are on the crystal's structure and ground state.", "r²SCAN puts Cu's and Ag's filled d levels too high, so such a compound's gap is typically 0.8 to 1.5 eV too narrow, and can close."], "caution": "Some of these results are doubtful; see the notes after them.", "values": {"stable_charges": null, "transition_levels": null, "formation_energy_with_fermi_level_at_valence_band_top_eV": null, "formation_energy_with_fermi_level_in_mid_gap_eV": null}, "structure": {"origin_choice": 2, "cell": {"a": 7.024, "c": 18.122}, "sites": [["Ag", "8e", 0, 0.25, 0.111], ["Ag", "16f", 0.2022, 0, 0], ["Si", "4a", 0, 0.75, 0.125], ["Se", "4b", 0, 0.25, 0.375], ["O", "16h", 0, 0.057, 0.4268], ["O", "16h", 0, 0.0577, 0.8231]], "relaxed_in": "r²SCAN", "starting_structure": "a guess, made by putting other elements into another crystal's structure, and relaxing or resizing it with learned potentials"}, "ground_state": {"method": "r²SCAN", "program": "our DFT code", "energy_above_hull_meV_per_atom": 0, "magnetic_order": "none"}, "notes_on_the_results": {"notes": ["Charges from +1 to −1 were calculated, in a supercell of 64 atoms whose images lie 9.9 Å apart. There, at one mean-value k-point, away from Γ, VASP relaxed nine defect structures with PBEsol, and then, with r²SCAN, the best at each charge that the defect held. A relaxation stops, often at its first step in the second functional, once it is predicted to gain under 4 meV more in the first or 8 meV in the second, and that gain is counted. One that runs out of steps may have up to 50 meV left. The size correction (after Kumagai and Oba) uses a static permittivity of 8.2 to 9.0 by axis, from our DFT code's perturbation theory with r²SCAN. That functional gives this crystal next to no gap, so the permittivity is a rough one, from a coarse k-mesh that avoids the points of high symmetry.", "The band edges are HSE06's, by our DFT code, 0.8 eV apart. Aligned by the mean electrostatic potential, HSE06's valence-band top lies 0.68 eV below r²SCAN's, and its conduction-band bottom 0.12 eV above r²SCAN's, whose gap is 0.01 eV with the supercell's settings. Since its bands meet or nearly do, r²SCAN's edges needn't be the same states as HSE06's, so whatever rests on them is rough. Unless it is said below, a deep level stays put while those edges move, so its depth changes by that edge's shift.", "The defect's levels aren't settled, since at every charge that was calculated some of the charge was in a band, and not on the defect.", "These further numbers aren't settled. A state at a charge of −1 isn't counted, since some of the charge is in a band. r²SCAN has only that state, and so no level. The formation energy in mid-gap is then 1.48 eV, under the conditions of growth that favour the defect most."]}, "run_times": {"this_property": ["Our DFT code, r²SCAN single point (32 atoms, 32 k-points): 19 s on 4 vCPUs (AMD EPYC).", "Our DFT code, HSE06 single point, 2 runs (32 atoms, 32 k-points): 2.8 to 3.0 min each on 16 vCPUs (AMD EPYC).", "Our DFT code, HSE06 single point with band energies (32 atoms, 32 k-points, bands at 3 k-points): 2.7 min on 32 vCPUs (AMD EPYC).", "Our DFT code, r²SCAN single point with band energies (32 atoms, 75 k-points, bands at 4 k-points): 11 s on 16 vCPUs (AMD EPYC).", "Our DFT code, r²SCAN DFPT permittivity and Born charges with their ground state (32 atoms, 3×3×3 k-mesh): 12 min on 16 vCPUs (AMD EPYC).", "Our DFT code, r²SCAN DFPT Γ-point phonons with their ground state (32 atoms, 3×3×3 k-mesh): 43 min on 16 vCPUs (AMD EPYC).", "pydefect, finite-size charge corrections, 8 runs: 2 to 3 s each on 4 vCPUs (AMD EPYC), summing to 21 s.", "Its runs, timed or not, include those on the perfect crystal, and any on an element, but not those behind its hull of competing phases."]}}